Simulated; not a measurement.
{"formula": "YbCrTeO6", "space_group": "P-31c", "property": "magnetic ordering temperature, exchange couplings and magnons", "method": {"name": "r²SCAN linear response, with a classical Monte Carlo", "program": "The DFT code and UppASD 6.0.2", "known_error": "On insulators it came within a fifth of the measured ordering temperature for 10 of 16 in our first test, but within a quarter for only 3 of 11 in a second, where it gave 0.5 to 5 times the measured one."}, "notes": ["These values belong to the calculated collinear order, which may well not be the real one, and another order would have others.", "The spins are turned slightly, with all the electrons free to relax, and the energy is mapped on E = −Σ J e·e over pairs of unit vectors, so a positive J favours parallel spins.", "The response is on a k-mesh of 72 points, with 372 empty bands and a smearing of 0.05 eV.", "The response leaves out the U with which the crystal was relaxed.", "The Curie–Weiss temperature is much rougher than an ordering temperature, and can have the wrong sign where couplings compete.", "For Cr, Mn, Fe and Ni, r²SCAN's couplings are about 1.1 to 1.7 times too strong (judging by Alaei et al., arXiv:2504.15764). Classical spins order too low, which partly hides that in the temperature.", "The remaining notes are on the crystal's structure and ground state.", "r²SCAN binds trivalent Yb too weakly, by about 0.6 eV for each Yb atom beyond its usual error, and divalent YbCl₂ by 0.4, in our tests against measurement. It also puts Yb's filled 4f levels too high, which narrows the gap of a compound of divalent Yb or closes it.", "Beside the open 4f shell of trivalent Ce, Eu or Yb, the gap in r²SCAN+U usually opens at the 4f levels, and was 4 to 8 times too narrow in our tests on five oxides.", "r²SCAN+U can choose the wrong magnetic order, or give one to a crystal that really has none."], "caution": "Some of these results are doubtful; see the notes after them.", "values": {"neel_temperature_K": null}, "structure": {"cell": {"a": 5.104, "c": 9.589}, "sites": [["Yb", "2b", 0, 0, 0], ["Cr", "2c", "1/3", "2/3", 0.25], ["Te", "2d", "2/3", "1/3", 0.25], ["O", "12i", -0.0079, 0.3554, 0.139]], "relaxed_in": "r²SCAN+U (U = 1 eV on Cr)", "starting_structure": "a calculated one from the Open Quantum Materials Database"}, "ground_state": {"method": "r²SCAN+U", "program": "dft", "energy_above_hull_meV_per_atom": 0, "magnetic_order": "antiferromagnetic", "kind_of_order_is_decided_in_this_method": false}, "notes_on_the_results": {"notes": ["Because of the f moments of Yb, none of the figures below is given as a value.", "In this calculation it is an insulator. That is judged on a k-mesh, between whose points so narrow a gap may close. Its spins are Yb 0.89 and Cr 2.87 μB, with what they induce around them. Spin–orbit coupling is left out, and the functional describes the f moments of Yb badly, so what follows may be far from the truth.", "The chief couplings in meV, each with the first atom's number of such neighbours and how their spins lie: Yb–Cr −5.75 (2 at 3.80 Å, opposed), −3.48 (2 at 3.80 Å, opposed), −0.65 (2 at 3.80 Å, parallel); Cr–Cr −1.70 (4 at 5.10 Å, opposed), −0.83 (2 at 5.10 Å, parallel), +0.34 (2 at 7.60 Å, parallel), +0.21 (2 at 7.60 Å, parallel), +0.10 (2 at 7.60 Å, parallel).", "All of one atom's couplings add up to: Yb +17.1, Cr +23.5 meV. In such a sum each counts as positive where it favours this order. The model fades them out between 7 and 14 Å, and each sum is of the faded ones, though the chief couplings are given whole. Pairs that the crystal's symmetry relates have different couplings in this order, which no Heisenberg model on a rigid lattice would give. The couplings are therefore averaged for all but the magnons, and then add up to: Yb +6.35, Cr +10.3 meV. In the model, parallel spins lie 16 meV per spin above this order, with the structure held.", "Cooled in UppASD, the model ends in another collinear order, 4.0 meV per spin below this order. That gain is 49.2% of the cooled state's energy. In that state the Yb–Cr pairs at 3.80 Å that are parallel in this order have a mean cosine of −1.00, and the Cr–Cr pairs at 5.10 Å that are opposed in this order have a mean cosine of +1.00.", "In a classical Monte Carlo (UppASD) the cooled state orders at 42 K, against 65 K in mean field. That state isn't the collinear order that was calculated. Couplings from small turns may not hold so far from the calculated order, so they suggest only that turning some spins would lower it. The Curie–Weiss temperature is −68 K.", "In our tests this response put near neighbours' couplings up to about 4 meV too far in favour of the order that it started from. With couplings as weak as these, that can decide whether the order is stable, and raise its temperature and its magnons' energies and speeds.", "With the same couplings, quantum spins that all had one S would have mean-field and Curie–Weiss temperatures (S + 1)/S times as large as these classical ones. But the model's moments differ in size, and if the real spins do too, no such factor holds.", "The remaining notes are on the crystal's structure and ground state.", "The magnetic order is undecided, since the states that were compared may fill their orbitals differently.", "The ground state's band edges weren't searched for again with spin–orbit coupling, so its gap with that may be too wide."]}, "run_times": {"this_property": ["r²SCAN single point (36 atoms, 45 k-points, spin-polarised, light settings): 6.8 min on 16 vCPUs (AMD EPYC).", "r²SCAN single point with exchange couplings (36 atoms, 72 k-points, spin-polarised): 35 min on 32 vCPUs (AMD EPYC).", "UppASD, classical Heisenberg Monte Carlo temperature scan with the model's ground state and spin waves (8 spins and 864 couplings per cell, supercells of some thousands of spins): 29 s on 16 vCPUs (AMD EPYC).", "Together these used 21 vCPU-hours."]}}